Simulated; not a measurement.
{"formula": "Mg6Sb2N", "space_group": "Fm-3m", "property": "optical response and colour of a metal", "method": {"name": "r²SCAN", "program": "dft", "known_error": "In our tests on 21 metals, its reflectance near 633 nm missed the measured one by 4 percentage points in the median, but by 19 to 28 in copper, TiN and AuAl₂, and in an earlier test by 38 in VN."}, "notes": ["The spectrum is that of independent particles, without local fields or spin–orbit coupling. The free electrons' damping isn't calculated, but taken as 0.1 eV. The transitions between bands are smeared by 0.1 eV, and their lifetimes, which would smooth peaks and dips, are left out.", "A reflectance is a flat surface's at normal incidence, and the colour is that of its mirror reflection in daylight. They and ε are means over polarisations. The film is free-standing and has that mean ε, and the sunlight is AM1.5G. The sphere is far smaller than the wavelength, and a value for a range is a mean over photon energy. The dip is the lowest clear local minimum from 390 to 750 nm, and its place is only rough.", "The lowest plasmon is taken as the first energy at which ε₁ rises through zero with an ε₂ under 2, or under 5 if that zero is sharp. The strongest peak of energy loss can lie far higher. Over 8 eV ε₁ often grazes zero, so the plasmon can be many eV wide, and another zero could have counted. Its energy hasn't been tested against measurement."], "values": {"unscreened_plasma_energy_of_free_electrons_eV": 3.43, "lowest_plasmon_eV": 13.67, "interband_onset_eV": null, "reflectance_percent": {"450 nm": 50, "550 nm": 45, "633 nm": 50, "650 nm": 50}, "permittivity_at_633_nm": {"ε1": 9.5, "ε2": 21}, "dip_in_reflectance": {"wavelength_nm": 520, "reflectance_percent": 41}, "interband_ε2": {"0.5 eV": 42, "0.75 eV": 16, "1 eV": 15, "1.25 eV": 8.7, "1.5 eV": 6.1, "2 eV": 21, "3 eV": 23, "5 eV": 6.7}, "colour_CIELAB": {"L*": 73, "a*": 8, "b*": -4, "C*": 9}, "sunlight_absorbed_by_an_opaque_piece_percent": 51, "daylight_through_a_10_nm_film_percent": 27, "absorption_of_a_small_sphere_in_water_um2_per_um3": {"400 to 700 nm": 10, "700 to 1350 nm": 6.8}, "mean_interband_ε2_from_800_to_2500_nm": 15}, "structure": {"cell": {"a": 8.866}, "sites": [["Mg", "24e", 0.2432, 0, 0], ["Sb", "8c", 0.25, 0.25, 0.25], ["N", "4a", 0, 0, 0]], "relaxed_in": "r²SCAN", "starting_structure": "a calculated one from the Alexandria database"}, "ground_state": {"method": "r²SCAN", "program": "dft", "energy_above_hull_meV_per_atom": 112, "magnetic_order": "none"}, "notes_on_the_results": {"notes": ["The mean ε₁ first rises through zero at 0.93 eV, but with an ε₂ of 12 that is too damped to count as a plasmon. The lowest zero that is sharp, or has little loss, is the plasmon at 13.67 eV.", "Up to 8 eV, the mean ε₂ of the transitions between bands has local peaks of 20 at 1.1 eV, 21 at 2.0 eV and 26 at 2.9 eV. It is already over 1 at 0.3 eV, the lowest energy that is looked at, so no onset is given. A clear window, in which it stays under 1 just above the plasmon, is looked for only where the plasmon lies under 5 eV.", "Between 0.5 and 5 eV, a small sphere of it in water absorbs with its most prominent peak at 1.28 eV, where its cross-section for each volume is 15 μm² per μm³ and ε is −0.15 + 7.9i. By 5 eV that cross-section has risen further, to 64. The sphere's plasmon needs ε₁ near −3.5 and a small ε₂."]}, "run_times": {"this_property": ["r²SCAN single point with independent-particle optics (9 atoms, 7×7×7 k-mesh, 101 bands, k·p interpolation between the k-points): 18 s on 4 vCPUs (AMD EPYC)."]}}